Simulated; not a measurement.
{"formula": "ZrO2", "space_group": "P4_2/nmc", "property": "an insulator's onset of absorption, refractive index and limiting solar efficiency", "method": {"name": "an absorption spectrum, starting from the crystal as relaxed in r²SCAN", "program": "dft", "settings": {"gap": "own", "wavelength": 589, "thickness": 500}, "run_in": "r²SCAN", "by_quantity": ["optical gap: r²SCAN with independent particles and r²SCAN's gap, where absorption reaches 1 per μm; by direct transitions alone, 0.11 eV above the indirect gap", "birefringence: r²SCAN with independent particles and r²SCAN's gap, at 589 nm; in size", "birefringence: r²SCAN with independent particles and r²SCAN's gap, at long wavelengths; in size", "electronic permittivity: r²SCAN with independent particles and r²SCAN's gap; a mean over directions", "refractive index: r²SCAN with independent particles and r²SCAN's gap, at 589 nm; a mean over directions", "refractive index: r²SCAN with independent particles and r²SCAN's gap, at long wavelengths; a mean over directions"], "in_general": "Direct transitions are summed as independent particles, usually on r²SCAN's bands, and all are moved by one shift, to the chosen method's least direct gap. Excitons, local fields, phonons and spin–orbit coupling are left out. Abbe numbers are typically a quarter too high, and absorption near the edge is often only half the measured. The DFT code gives the shifted dielectric function and the gap's transitions, from few k-points, since it interpolates by k·p theory. Our own scripts work out the absorption, indices, Kane energy and a film's limiting efficiency under NREL's ASTM G173 spectrum."}, "values": {"photon_energy_at_which_absorption_reaches_1_per_μm_in_eV": "4.71 (by direct transitions alone, 0.11 eV above the indirect gap)", "height_of_the_onset_of_absorption_above_the_band_gap_in_eV": 0.11, "Kane_energy_of_the_transition_across_the_least_direct_gap_in_eV": 4.64, "spread_of_the_onset_of_absorption_between_polarisations_in_eV": 0.38, "absorption_coefficient_at_589_nm_in_per_μm": 0, "limiting_solar_efficiency_of_a_film_500_nm_thick_in_%": 0, "refractive_index_at_589_nm": 2.32, "refractive_index_at_589_nm_if_that_lies_below_the_direct_gap": 2.32, "long-wave_refractive_index_by_independent_particles": 2.26, "electronic_permittivity_by_independent_particles": 5.09, "birefringence_at_589_nm": 0.131, "birefringence_at_589_nm_if_that_lies_below_the_direct_gap": 0.131, "long-wave_birefringence_by_independent_particles": 0.117, "Abbe_number": 28.9}, "structure": {"origin_choice": 2, "cell": {"a": 3.601, "c": 5.228}, "sites": [["Zr", "2a", 0.75, 0.25, 0.75], ["O", "4d", 0.25, 0.25, 0.0532]], "relaxed_in": "r²SCAN", "starting_structure": "a calculated one from the Materials Project"}, "notes_on_the_results": {"notes": ["Optical spectrum by independent particles, in the DFT code with r²SCAN, without excitons, local fields, phonons or spin–orbit coupling. The least direct gap is the same as in r²SCAN, 4.71 eV. The band gap in r²SCAN is 4.60 eV, and without phonons nothing is absorbed between the two.", "The transition across r²SCAN's least direct gap, at Γ, is allowed: its Kane energy 2|p|²/m is 4.64 eV, as a mean over polarisations (7.0 across c and 0.00 along c). That is summed over the 2 transitions within about 0.03 eV of the lowest.", "Averaged over polarisations, absorption reaches 1 per μm (10⁴ cm⁻¹) at 4.71 eV, which is 0.11 eV above the band gap of 4.60 eV, and 10 per μm at 5.05 eV. At 589 nm (2.10 eV) there is none.", "Some polarisation reaches 1 per μm at 4.71 eV, and at 5.09 eV all of them do, a spread of 0.38 eV. By axis, it is first reached at 4.71 eV across c and 5.09 eV along c.", "Up to 12 eV, the mean ε₂ has peaks of 7.2 at 6.4 eV and 10 at 8.2 eV.", "With the ions held, the mean permittivity is 5.09 in the static limit, for a long-wave index of 2.26 and a birefringence of 0.117. At 589 nm the mean refractive index is 2.32 (2.36 across c and 2.23 along c), with a birefringence of 0.131. The mean index rises by 0.0456 from 656 to 486 nm, for an Abbe number of 28.9.", "So wide a gap takes little sunlight: a film 500 nm thick would have a limiting efficiency of 0.0%."]}, "run_times": {"this_calculation": ["r²SCAN single point with independent-particle optics, 2 runs (6 atoms, 256 k-points): 5 s (1 k-point for the optics, 22 empty bands) and 34 s (27 empty bands) on 4 vCPUs (AMD EPYC)."]}}